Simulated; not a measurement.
{"formula": "CsNiRuCl6", "space_group": "P312", "property": "magnetic ground state among collinear orders", "method": {"name": "r²SCAN+U+rVV10 (U = 2.4 eV on Ni)", "program": "dft", "known_error": "On oxides and halides with a U in our tests, it told rightly whether a magnet has a net moment or is an antiferromagnet in 158 of 184, missed measured ordered moments by 0.3 μB on average, and gave an order to 10 of 11 that really have none. Its competing phases and elements may have used any of our builds. Put on one zero, their energies agreed within 0.13 meV per atom in nine of ten, but about one magnetic run in fifty ended in another state."}, "notes": ["The moments are spins alone, and a site's is that within a sphere whose radius is about 0.4 of its atom's shortest bond. That holds only a third to three quarters of a 4d or 5d ion's spin."], "caution": "Some of these results are doubtful; see the notes after them.", "values": {"magnetic_order": "antiferromagnetic", "kind_of_order_is_decided_in_this_method": true, "net_moment_μB_per_formula_unit": 0.0, "site_moments_μB": {"Ni": [1.67, -1.67], "Ru": [0.71, -0.71], "Cl": [0.07, -0.07, 0.03, -0.03]}, "list_of_orders_from_another_structure_or_filling": [{"order": "spins opposed in 1/3 of the Ni–Ru pairs at 3.55 Å and all of the Ni–Ni pairs at 7.86 Å", "energy_meV_per_magnetic_atom": -66}, {"order": "the ground state's order (spins opposed in 1/3 of the Ni–Ru pairs at 3.55 Å and none of the Ni–Ni pairs at 7.86 Å)", "energy_meV_per_magnetic_atom": -66}, {"order": "spins opposed in 2/3 of the Ni–Ru pairs at 3.55 Å and all of the Ni–Ni pairs at 7.86 Å", "energy_meV_per_magnetic_atom": -65}, {"order": "Ni opposed to Ru (spins opposed in all of the Ni–Ru pairs at 3.55 Å and none of the Ni–Ni pairs at 7.86 Å)", "energy_meV_per_magnetic_atom": -7.6}, {"order": "parallel spins", "energy_meV_per_magnetic_atom": 0}]}, "structure": {"cell": {"a": 6.153, "c": 7.85}, "sites": [["Cs", "1a", 0, 0, 0], ["Ni", "1d", "1/3", "2/3", 0.5], ["Ru", "1f", "2/3", "1/3", 0.5], ["Cl", "6l", 0.3657, 0.005, 0.3279]], "relaxed_in": "r²SCAN+U+rVV10 (U = 2.4 eV on Ni)", "starting_structure": "a calculated one from the Alexandria database"}, "ground_state": {"method": "r²SCAN+U+rVV10", "program": "dft", "energy_above_hull_meV_per_atom": 58}, "notes_on_the_results": {"notes": ["By their coarse meshes of k-points, the list's energies can be several meV off.", "Spins are opposed in 1/3 of the Ni–Ru pairs at 3.55 Å. The spins form (100) layers 1.8 to 3.6 Å apart, two up and two down.", "This is the lowest state found from 14 collinear starts. The list's distances and energies, per Ni or Ru atom, are from rougher runs with fewer k-points, on the structure to which parallel spins first relaxed. With the two compared states relaxed and with the full k-points, this state lies 4.9 meV per Ni or Ru atom below parallel spins. The list leaves out further states, from −65 up. In the list, the states at −7.6 and 0 are metals.", "Parallel spins gain 66 meV per Ni or Ru atom on leaving the crystal's symmetry, under which the electrons share a degenerate level's orbitals equally. That comes from filling some of those orbitals rather than others, together with the distortion, and mostly from the filling if the atoms hardly move. The comparison of the orders allows for it.", "In its magnetic order, a distortion strains the crystal by up to 0.6% and shifts atoms by up to 0.02 Å, which is averaged out in the structure that is given. Before that averaging, Ru has 6 Cl (2 at 2.34 and 4 at 2.38 Å).", "The list is from before parallel spins gained 66 meV per Ni or Ru atom, so its differences hold much of that gain, and aren't couplings of the spins.", "The crystal has moments on Ru, which has no U, and in our tests on such compounds the gap in r²SCAN+U+rVV10 was typically a third of HSE06's.", "The ground state leaves out spin–orbit coupling, which is strong on Ru, and can change or remove the moments, and with them the order and any gap."]}}